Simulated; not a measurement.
{"formula": "Ni8Rh6Zn", "space_group": "P-1", "property": "orbital make-up of the electronic states", "method": {"name": "r²SCAN, with Löwdin's projections of the states", "program": "our DFT code", "known_error": "In our tests on 61 crystals, our DFT code and VASP agreed within 0.05 eV on a centre and 1 point on a share nine times in ten, but another choice of orbitals often changes a share by 10 to 60% of itself, and typically moves a centre by 0.1 eV, or by 0.3 for an early metal's d and 0.7 for a metal's p."}, "notes": ["Our DFT code projects the states on free atoms' orbitals, made orthogonal by Löwdin's method, and our own script averages over energy, so counts and shares are approximate.", "A shell's centre is the mean energy of the middle 80% of its filled states, over all its element's atoms, and its marks are the means around their 10% and 90% points. Its count includes its share of the bonds, so a formally empty shell has one too.", "In our tests against measurement (in arXiv:1505.05245 and arXiv:2007.11150), r²SCAN put the d states of Zn and Cd 1.6 to 3.2 eV too high.", "Energies are from the Fermi level, and states are counted down to −12 eV, or −17 for Zn 3d. A shell may have gaps between its marks, so its centre is a mean and needn't be a level. Weight in a distant band can pull a mark far out, and the centre too.", "Densities of states are of both spins, and are converged to about 5%, except beside narrow peaks and in dips. Those at the Fermi level are averaged over about 0.1 eV, so beside a steep edge they take in its tail.", "The rest of the states lies in shells that aren't named, such as most elements' outer s, or in no orbital, as between the atoms. Most metals' empty p shells aren't projected on, so their neighbours' counts and shares take in part of that weight.", "The remaining notes are on the crystal's structure and ground state.", "r²SCAN can give a metal moments that are too large, or that the real one lacks, and can choose the wrong order."], "caution": "The crystal's structure or ground state is in some doubt; see the notes after the results.", "values": {"filled_shells": {"Ni 3d": {"electrons_per_atom": 8.7, "centre_eV": -2.2, "lower_mark_eV": -4.2, "upper_mark_eV": -0.7}, "Rh 4d": {"electrons_per_atom": 8.4, "centre_eV": -2.98, "lower_mark_eV": -5.2, "upper_mark_eV": -0.6}, "Zn 3d": {"electrons_per_atom": 10.0, "centre_eV": -7.3, "lower_mark_eV": -7.4, "upper_mark_eV": -6.4}}, "states_at_the_fermi_level_per_eV_per_atom": 0.97, "mean_states_per_eV_per_atom_in_ranges_from_the_fermi_level": {"−1.5 to 0 eV": 1.65, "−0.3 to 0 eV": 1.01, "0 to 0.3 eV": 0.92, "0 to 1.5 eV": 0.73}, "shares_at_the_fermi_level_percent": {"Ni 3d": 53, "Rh 4d": 40, "the rest": 7}, "states_at_the_fermi_level_per_eV_per_atom_of_its_element": {"Ni 3d": 0.97, "Rh 4d": 0.97, "Zn 3d": 0.02}}, "structure": {"cell": {"a": 4.517, "b": 6.807, "c": 6.803, "alpha": 73.18, "beta": 71.26, "gamma": 70.91}, "sites": [["Ni", "2i", -0.0011, 0.6683, 0.6682], ["Ni", "2i", 0.3975, 0.201, 0.0043], ["Ni", "2i", 0.4, 0.5312, 0.3363], ["Ni", "2i", 0.4021, 0.8626, 0.6665], ["Rh", "2i", 0.2017, 0.2734, 0.6595], ["Rh", "2i", 0.2048, 0.599, 0.997], ["Rh", "2i", 0.2088, 0.9348, 0.3318], ["Zn", "1a", 0, 0, 0]], "relaxed_in": "r²SCAN", "starting_structure": "a calculated one from the Alexandria database"}, "ground_state": {"method": "r²SCAN", "program": "our DFT code", "energy_above_hull_meV_per_atom": 35, "magnetic_order": "ferromagnetic"}, "notes_on_the_results": {"notes": ["Within 1.5 eV of the Fermi level the density of states, per eV and atom and averaged over about 0.1 eV, is highest (2.20) at −1.45 eV. Within 1.5 eV of the Fermi level it is lowest (0.32) at +1.40 eV.", "The remaining notes are on the crystal's structure and ground state.", "The ground state leaves out spin–orbit coupling, which is strong on Rh, and can change or remove the moments, and with them the order and any gap."]}, "run_times": {"this_property": ["Our DFT code, r²SCAN single point with density of states (15 atoms, 324 k-points, 1,936-point k-mesh for the density of states, spin-polarised): 7.5 min on 16 vCPUs (Intel Xeon)."]}}